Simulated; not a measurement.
{"formula": "NaMnF3", "space_group": "Pnma", "property": "relaxed structure and ground state", "method": {"name": "r²SCAN0", "program": "dft", "in_general": "The crystal is relaxed with density functional theory in a plane-wave PAW code, using r²SCAN0, a hybrid of r²SCAN with a quarter of exact exchange, with spin. DFT starts from a learned potential's guess (PET-MAD or PET-OMat) where that lies near the starting structure, and from the starting structure too where the guess goes far. A few collinear magnetic orders are tried wherever a moment survives, and the relaxation keeps the starting symmetry unless such an order lowers it. All this is at 0 K, for perfectly ordered crystals, without zero-point energy, spin–orbit coupling, a Hubbard U or long-range dispersion forces. Here r²SCAN relaxes each crystal first and searches its magnetic orders. r²SCAN0 then relaxes it again on a coarser k-mesh, and its energy is corrected to the usual mesh by the change that r²SCAN shows between the two. In HSE06, where we tested it, that leaves an error of about 2 meV per atom in an insulator, and up to 20 in a metal. Where both functionals give a crystal no moments and a gap of over 0.15 eV, and r²SCAN shows that the coarser mesh displaces its structure, that is corrected in the same way."}, "values": {"volume_Å3_per_atom": 12.36, "density_g_per_cm3": 3.63, "formation_energy_eV_per_atom": -3.128, "band_gap_eV": 6.27, "least_direct_gap_eV": 6.37, "magnetic_order": "antiferromagnetic", "net_spin_moment_μB_per_formula_unit": 0.0, "largest_atomic_spin_moment_μB": 4.28}, "structure": {"cell": {"a": 5.712, "b": 7.914, "c": 5.468}, "sites": [["Na", "4c", 0.0607, 0.25, 0.5183], ["Mn", "4a", 0, 0, 0], ["F", "4c", 0.4435, 0.25, 0.3764], ["F", "8d", 0.1954, 0.5654, 0.3094]], "relaxed_in": "r²SCAN0", "starting_structure": "a measured one from the Crystallography Open Database", "before_relaxation": {"space_group": "Pnma", "cell": {"a": 5.747, "b": 8.004, "c": 5.548}, "sites": [["Na", "4c", 0.0532, 0.25, 0.4926], ["Mn", "4a", 0, 0, 0], ["F", "4c", 0.4466, 0.25, 0.3792], ["F", "8d", 0.1935, 0.5578, 0.3124]]}}, "measured": ["Measured at an unlisted temperature: a = 5.747 Å, b = 8.004 Å and c = 5.548 Å (Ricerca Scientifica 39, 21, 1969; COD 1527946). The relaxed volume is 3.1% smaller. In the measured cell, the relaxed fractional coordinates put every atom within 0.15 Å of its measured place."], "notes_on_the_results": {"notes": ["Relaxed NaMnF₃: space group Pnma, 20 atoms in the primitive cell, 12.36 Å³ per atom, 3.63 g/cm³", "Neighbours: Na has 8 F at 2.26 to 2.85 Å [1 more F at 3.38 Å]. Mn has 6 F (4 at 2.09 and 2 at 2.12 Å) [MnF₆ octahedron, angles 87 to 93°]. F1 has 2 Mn at 2.12 Å and 2 Na at 2.26 and 2.32 Å. F2 has 2 Mn at 2.09 Å and 3 Na (1 at 2.27, 1 at 2.57 and 1 at 2.85 Å). The shortest Na–Mn distance is 3.20 Å, Na–Na 3.82 Å and Mn–Mn 3.95 Å.", "Formation energy: −3.128 eV per atom, from bcc Na (space group Im-3m), antiferromagnetic δ-Mn (space group Im-3m, not its usual form) and F₂ molecules.", "Magnetism: antiferromagnetic, with no net moment. Spins are opposed in all of the Mn–Mn pairs at 3.95 Å and in none at 5.47 Å. The spins form alternating (110) layers, 2.3 Å apart. The pairs that F bridges at over 140° are Mn–F–Mn at 3.95 Å (142°), all opposed. The moments within atomic spheres, whose radii are about 0.4 of each atom's shortest bond and so grow with it, are Mn ±4.28 μB. r²SCAN searched the magnetic orders from 17 collinear starts, and its best with opposed spins was then relaxed in r²SCAN0, as were parallel spins. In r²SCAN0 it lies 21 meV per Mn below them. In r²SCAN itself, the best order with opposed spins lies 37 meV per Mn below parallel spins.", "r²SCAN had relaxed the crystal to 12.55 Å³ per atom.", "Band gap (r²SCAN0): 6.27 eV, indirect, from the zone-boundary point k = (0, 0.5, 0.5) to Γ. The least direct gap is 6.37 eV, at Γ. On this structure r²SCAN's gap is 3.14 eV, and its least direct gap is 3.25 eV. Here k is in the reciprocal axes of the conventional cell."]}, "run_times": {"this_calculation": ["r²SCAN single point, 18 runs (spin-polarised): from 7 s (20 atoms, 24 k-points, light settings) to 36 s (40 atoms, 12 k-points, light settings) on 4 vCPUs, summing to 5.2 min.", "r²SCAN single point, 8 runs (spin-polarised): from 6 s (40 atoms, 16 k-points, light settings) to 21 s (20 atoms, 150 k-points) on 16 vCPUs, summing to 77 s.", "r²SCAN relaxation (20 atoms, 36 k-points, spin-polarised, 6 steps): 9 s on 16 vCPUs (Intel Xeon).", "r²SCAN0 single point, 2 runs (20 atoms, 18 k-points, spin-polarised): 22 to 34 s each on 16 vCPUs (AMD EPYC).", "PBEsol+U single point, 2 runs (20 atoms, 18 k-points, spin-polarised): 12 to 14 s each on 4 vCPUs (Intel Xeon).", "r²SCAN0 single point, 2 runs (20 atoms, 18 k-points, spin-polarised): 80 to 85 s each on 16 vCPUs.", "r²SCAN0 relaxation, 2 runs (20 atoms, 18 k-points, spin-polarised): 63 s (6 steps) and 74 s (5 steps) on 16 vCPUs (AMD EPYC).", "r²SCAN single point with band energies, 2 runs (20 atoms, 150 k-points, spin-polarised): 12 s (bands at 20 k-points) and 27 s (bands at 93 k-points) on 16 vCPUs (Intel Xeon).", "r²SCAN0 single point with band energies (20 atoms, 24 k-points, bands at 2 k-points, spin-polarised): 38 s on 16 vCPUs (AMD EPYC).", "Together these used 2.7 vCPU-hours."]}}